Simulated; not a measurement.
{"formula": "BaSr2Eu2Cl10", "space_group": "I4/mmm", "property": "Bader charges", "method": {"name": "r²SCAN+rVV10, with Bader's analysis of the density", "program": "our DFT code", "known_error": "In our tests on over 100 crystals, our DFT code's and VASP's mean charges of an element differed by 0.01 e in the median, and by about 0.3 e at most, in perchlorates, where our DFT code's match a calculation with all the electrons."}, "notes": ["A Bader charge is not an oxidation state: in a salt it's usually smaller, and in an alloy it also counts how the atoms share the space.", "Our own script averages the atoms' charges, and gives any maximum of the density on a bond between two like atoms of a non-metal or metalloid to those atoms.", "The remaining notes are on the crystal's structure and ground state.", "r²SCAN can make the volume of a compound of divalent Eu 5% too small.", "r²SCAN puts europium's filled 4f states too high, so the real gap may be much wider than r²SCAN's.", "r²SCAN+rVV10 can choose the wrong magnetic order, or give one to a crystal that really has none."], "caution": "The crystal's structure or ground state is in some doubt; see the notes after the results.", "structure": {"cell": {"a": 4.941, "c": 35.106}, "sites": [["Ba", "2a", 0, 0, 0], ["Sr", "4e", 0, 0, 0.2006], ["Eu", "4e", 0, 0, 0.3975], ["Cl", "4d", 0, 0.5, 0.25], ["Cl", "8g", 0, 0.5, 0.0539], ["Cl", "8g", 0, 0.5, 0.1513]], "relaxed_in": "r²SCAN+rVV10", "starting_structure": "a calculated one, made by putting other elements into a structure from the Materials Project or the Crystallography Open Database and relaxing it with the learned potential PET-OMat"}, "values": {"mean_charges_e": {"Ba": 1.61, "Sr": 1.65, "Eu": 1.62, "Cl": -0.82}, "mean_basin_volumes_Å3": {"Ba": 25.6, "Sr": 18.7, "Eu": 20.5, "Cl": 31.4}}, "ground_state": {"method": "r²SCAN+rVV10", "program": "our DFT code", "energy_above_hull_meV_per_atom": 23, "magnetic_order": "ferromagnetic", "kind_of_order_is_decided_in_this_method": false}, "notes_on_the_results": {"notes": ["The basins leave out 2% of the cell, where the density is under 0.001 electrons per bohr³.", "The remaining notes are on the crystal's structure and ground state.", "The magnetic order is undecided, since the lowest states are too close to rank with confidence.", "The gap depends on the order: in r²SCAN+rVV10 and on the same k-points, another state, with opposed spins and no net moment, has a gap that is 0.07 eV wider."]}, "run_times": {"this_property": ["Our DFT code, r²SCAN+rVV10 single point with Bader charges (15 atoms, 128 k-points, spin-polarised): 95 s on 16 vCPUs (Intel Xeon)."]}}